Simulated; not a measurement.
{"formula": "WMoSe4", "space_group": "P-3m1", "property": "point defect", "of": {"defect": "Se vacancy", "site": ["Se", "2d", "1/3", "2/3", 0.4384]}, "method": {"name": "DD-RSH-CAM supercell at one k-point, with the atoms held where r²SCAN+rVV10 left them after a search in PBEsol, and corrected for its size", "program": "VASP 6.6.1, with our DFT code for the band gap and the permittivities, and pydefect 0.10.1 for the correction", "known_error": "Seven anion vacancies' levels were 0.2 eV from measured ones on average."}, "caution": "Some of these results are doubtful; see the notes after them.", "structure": {"cell": {"a": 3.303, "c": 26.241}, "sites": [["W", "2d", "1/3", "2/3", 0.1252], ["Mo", "2d", "1/3", "2/3", 0.6247], ["Se", "2d", "1/3", "2/3", 0.3121], ["Se", "2d", "1/3", "2/3", 0.4384], ["Se", "2d", "1/3", "2/3", 0.8113], ["Se", "2d", "1/3", "2/3", 0.9382]], "relaxed_in": "r²SCAN+rVV10", "starting_structure": "a calculated one from the Alexandria database"}, "values": {"stable_charges": null, "transition_levels": null}, "ground_state": {"method": "r²SCAN+rVV10", "program": "our DFT code", "energy_above_hull_meV_per_atom": 1, "magnetic_order": "none"}, "notes_on_the_results": {"notes": ["Charges from +2 to −2 were calculated, in a supercell of 108 atoms whose images lie 9.9 Å apart. There, at one mean-value k-point, away from Γ, VASP relaxed eleven defect structures with PBEsol, and then, with r²SCAN+rVV10, the best at each charge that the defect held. A relaxation stops, often at its first step in the second functional, once it is predicted to gain under 4 meV more in the first or 8 meV in the second, and that gain is counted. One that runs out of steps may have up to 50 meV left. The size correction (after Kumagai and Oba) uses a static permittivity taken as 6.6 to 15.5 by axis. In our DFT code's perturbation theory with r²SCAN a polar vibration is too near zero in frequency to fix the permittivity, and that vibration is taken as real and very soft. Of three sites it is on the one that is lowest at a charge of +2, by 0.01 and 0.16 eV in PBEsol. Its other charges were started only there, and on another site its levels may differ. Of the four sites that Se has, only three were calculated.", "VASP then ran DD-RSH-CAM on three of the defect's structures and on the perfect cell, with the atoms held. Those are the states that were stable in r²SCAN or might become so, and the hybrid hasn't tested any other charge. The valence-band top is the perfect cell's highest level, moved by r²SCAN's step from its k-point to the true top, and the gap of 1.4 eV is DD-RSH-CAM's by our DFT code. These values leave out spin–orbit coupling, which narrows the ground state's gap by 0.04 eV. DD-RSH-CAM's share of exact exchange falls from 100% at short range to 8% at long range, which is the inverse of the crystal's electronic permittivity, and is half way between at 0.4 Å. Where a band edge is made of d levels whose shell isn't full, DD-RSH-CAM's gap can be far too wide: by 1 to 3 eV in the monoxides from MnO to NiO (Liu et al., 2020, J. Phys.: Condens. Matter 32, 015502). In our tests it is 0.7 eV too wide in TiO₂, whose shell is empty, and in LiCoO₂, whose cobalt has no moment, it is 6.5 eV where HSE06 gives 4.2.", "Its levels in DD-RSH-CAM aren't settled, since not every run finished soundly.", "Counting from the valence-band top, the study from r²SCAN+rVV10's energies, in HSE06's gap of 1.4 eV, has (0/−1) at 0.89 eV. That puts (0/−1) 0.49 eV below HSE06's conduction-band bottom.", "These further numbers aren't settled. By DD-RSH-CAM's own states, at 0 and −1, (0/−1) lies 0.44 eV below the conduction-band bottom.", "The remaining notes are on the crystal's structure and ground state.", "At its size, the gap in r²SCAN+rVV10 is typically 20 to 40% too narrow, by our tests, and can be under half the real one."]}, "run_times": {"this_property": ["Our DFT code, r²SCAN DFPT permittivity and Born charges with their ground state (12 atoms, 144 k-points, further k-points of its own for the field's response): 42 s on 16 vCPUs (AMD EPYC).", "Our DFT code, RPA@r²SCAN dielectric matrix at one q-point with its ground state (12 atoms, 9 k-points, 1,034 empty bands, 150 eV screening cutoff): 29 s on 16 vCPUs (AMD EPYC).", "Our DFT code, DD-RSH-CAM single point (12 atoms, 64 k-points): 45 s on 16 vCPUs (AMD EPYC).", "Our DFT code, DD-RSH-CAM's screened stand-in single point with band energies (12 atoms, 64 k-points, bands at 2 k-points): 75 s on 16 vCPUs (AMD EPYC).", "Our DFT code, r²SCAN single point, 2 runs (12 atoms): 7 s (49 k-points) and 12 s (225 k-points) on 4 vCPUs (AMD EPYC).", "Our DFT code, r²SCAN single point with band energies, 3 runs (12 atoms): from 10 s (49 k-points, bands at 20 k-points) to 14 s (144 k-points, bands at 4 k-points) on 4 vCPUs (AMD EPYC), summing to 38 s.", "Our DFT code, HSE06 single point with band energies (12 atoms, 64 k-points, bands at 2 k-points): 73 s on 16 vCPUs (AMD EPYC).", "Our DFT code, r²SCAN DFPT Γ-point phonons, permittivity and Born charges with their ground state (12 atoms, 144 k-points, further k-points of its own for the field's response): 80 s on 16 vCPUs (AMD EPYC).", "pydefect, finite-size charge corrections, 12 runs: 2 to 3 s each on 4 vCPUs, summing to 32 s.", "Its runs, timed or not, include those on the perfect crystal, and the semilocal search for the defect's structures."]}}